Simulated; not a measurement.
{"film": "amorphous Ga₂O₃", "defect": "an oxygen vacancy", "method": "Plane-wave PAW DFT in VASP 6.6.1, with the potentials In_d, Ga_d_GW, Zn, O and H, at 450 eV, in a periodic amorphous cell of about 72 metal atoms, made self-consistent at the one k-point (¼, ¼, ¼). Each run begins with a rough one in PBEsol, which in a charged cell gives a BRMIX warning, as it starts from neutral atoms. Every run is a single point at a structure that r²SCAN relaxed in our DFT code, in a cell that a learned potential had quenched. A defect's structure is a minimum from a search about one site. It needn't be the lowest there, nor its charge the stable one. The cell has one defect for about 100 O, and a uniform background cancels any charge. Its O are matched to the perfect film's by the least movement, which also names any vacant site, and a distance from the defect is from the nearest of that site and its H. r²SCAN and LAK are meta-GGAs, and HSE06 is a screened hybrid. A hyperfine coupling, as ESR or ENDOR sees it, is between the cell's one unpaired electron and a nucleus, with the atoms at rest, scalar relativity and no spin–orbit coupling. It has an isotropic (Fermi contact) part and a dipolar one, and its principal values include both. The core's polarisation is included for O, and left out for the metals. The nuclear g-factors are 5.586 for ¹H, −0.758 for ¹⁷O, 1.231 for ¹¹⁵In, 1.344 for ⁶⁹Ga and 0.350 for ⁶⁷Zn, from PySCF's table. An atom's spin is that within its own sphere, so the atoms' spins add up to less than one, and H's small sphere holds only about 37% of a neutral H atom's. The spread is the share of the atoms over which the spin lies, by the participation ratio of their spins' sizes. The pattern's standard deviation is that in field of all the ESR lines together, resolved splittings included, from the couplings of all the cell's In, Ga and H, taken as those isotopes, over all directions, at a g of 2 and in a much greater field. It isn't one line's width, and where one nucleus gives most of it, ESR may see separate lines. In, Ga and Zn count as bonded to O within 2.65, 2.35 and 2.5 Å, and to H within 2.45, 2.2 and 2.25, and H to O within 1.3.", "film's_making": "The film is modelled by 8 cubic, periodic and stoichiometric cells of 180 atoms, with no surface and no hydrogen of their own. A learned potential cooled each from a melt, at 10 K/ps from 1,900 to 700 K, at no pressure. r²SCAN relaxed the cells to zero pressure, though a cube keeps a shear stress of about 1 GPa, and aged them: it put a vacancy (neutral, and +2) or a proton at each O, or a hydride beside each metal atom, relaxed, undid that and relaxed again, and kept any form that was over 0.04 eV lower with no O–O or metal–metal bond. A wider search can still find lower ones. A sputtered or ALD film isn't made so, and its structure may differ.", "known_errors": "Such a form is almost never the stable one, and many sites have none. Of about 2,100, 99% lay over the mean of the two neighbouring charges in HSE06, and a neutral H atom by 1.7 to 3.2 eV. In eight small radicals in r²SCAN, each element's largest principal values were on average within 3% of those of PySCF with all electrons. In another, whose spin lies in a p orbital of O, r²SCAN's isotropic part there was 50% too large, and HSE06's 4%. At a Zn with spin in its d shell, the core's term that is left out can exceed the isotropic coupling. In six defects' cells in r²SCAN, four k-points moved the largest isotropic coupling by at most 3%, though in three the gap closed, so a larger cell, which wasn't tried, might not hold the electron so. LAK's and HSE06's values are at r²SCAN's structure, and would differ at their own. No second code has repeated a film.", "lab_check": "Against the largest principal values at ten nuclei, of interstitial Zn in ZnSe, H in CaF₂, muonium in MgO and the radicals ZnH, GaO and InO, HSE06's median miss was 5%, with eight within 30%, which passes our bars of 15% and three quarters. r²SCAN's was 5%, and LAK's 6%. But the only Ga and In among them, in GaO and InO, were 46 and 68% too small in HSE06, 30 and 44% in r²SCAN, and 10 and 12% in LAK. We found no measured coupling of a vacancy, or in a film.", "series": "Hyperfine couplings: oxygen vacancies in amorphous Ga₂O₃", "cell": {"name": "cell 1, site 107, from a later search", "atoms_with_no_defect": "Ga72 O108", "side_Å": 12.95, "film's_density_g/cm³": 5.26}, "charge": "+1", "metals_about_the_vacant_site_in_the_perfect_film": "Ga2", "atoms_within_4_Å_of_the_defect_or_described_below,_by_their_numbers_in_this_cell,_xyz_in_Å": "the vacant site: 0.00 0.00 0.00; Ga 9: -1.09 1.20 0.90; O 155: 1.63 0.37 2.00; Ga 44: 1.07 -2.65 -0.08; O 76: -0.59 -1.46 2.53; O 174: 1.30 -2.08 -1.74; Ga 41: 3.00 -0.07 0.79; O 142: -0.70 -3.03 0.19; O 84: -2.43 2.02 -0.20; O 83: 1.99 -2.21 1.49; O 100: -1.78 -1.76 -2.21; O 99: -1.75 1.08 2.66; O 103: 3.21 -0.34 -0.97; O 157: 0.26 -0.07 -3.37; Ga 59: 1.13 -1.10 2.99; O 78: -0.62 3.10 1.33; Ga 22: -0.08 -1.83 -2.99; O 96: 2.06 2.47 -1.45; Ga 15: -1.94 -2.50 1.90; Ga 38: -2.27 -2.83 -0.84; O 141: -3.17 -2.01 0.55; O 106: 3.41 1.80 0.91; Ga 2: 2.04 2.11 2.71; Ga 3: -2.47 3.72 0.68; Ga 51: -4.04 1.28 -0.66; Ga 19: 0.44 4.64 1.43", "electrons": "one more than O²⁻, OH⁻, H⁻ and H₂ need", "spin's_spread": {"r²SCAN": 0.015, "LAK": 0.016, "HSE06": 0.014}, "atom_with_the_most_spin_in_its_sphere": {"r²SCAN": "Ga 9", "LAK": "Ga 9", "HSE06": "Ga 9"}, "nuclei,_which_are_any_H_and_the_atoms_with_the_most_spin_or_contact_density": [{"nucleus": "⁶⁹Ga of atom 9", "neighbours": "O at 1.89, 1.92 and 2.01 Å; nearest metal Ga at 2.89 Å", "from_the_defect_Å": 1.85, "in_the_perfect_film": "O at 1.77, 1.87, 1.90 and 2.00 Å; nearest metal Ga at 2.91 Å", "moved_from_there_Å": 0.1, "spin_in_s,_p_and_d": {"r²SCAN": "0.242 0.139 -0.004", "LAK": "0.242 0.131 -0.006", "HSE06": "0.250 0.138 0.000"}, "isotropic_coupling_MHz": {"r²SCAN": 4749, "LAK": 4878, "HSE06": 4869}, "principal_values_MHz": {"r²SCAN": [4667, 4669, 4911], "LAK": [4792, 4797, 5046], "HSE06": [4784, 4788, 5034]}}, {"nucleus": "¹⁷O of atom 99", "neighbours_(and_how_many_O_each_metal_has)": "Ga at 1.88 Å (5 O), Ga at 1.89 Å (3 O), Ga at 1.95 Å (6 O)", "from_the_defect_Å": 3.36, "in_the_perfect_film": "Ga at 1.87 Å (4 O), Ga at 1.89 Å (5 O), Ga at 1.95 Å (6 O)", "moved_from_there_Å": 0.12, "spin_in_s,_p_and_d": {"r²SCAN": "0.005 0.068 0.000", "LAK": "0.005 0.070 0.000", "HSE06": "0.006 0.067 0.000"}, "isotropic_coupling_MHz": {"r²SCAN": -47.0, "LAK": -49.2, "HSE06": -46.8}, "principal_values_MHz": {"r²SCAN": [-32.6, -33.1, -75.4], "LAK": [-35.6, -35.8, -76.2], "HSE06": [-32.4, -33.1, -75.0]}}, {"nucleus": "¹⁷O of atom 84", "neighbours_(and_how_many_O_each_metal_has)": "Ga at 1.83 Å (4 O), Ga at 1.92 Å (3 O), Ga at 1.92 Å (5 O)", "from_the_defect_Å": 3.17, "in_the_perfect_film": "Ga at 1.83 Å (4 O), Ga at 1.90 Å (4 O), Ga at 1.92 Å (5 O)", "moved_from_there_Å": 0.1, "spin_in_s,_p_and_d": {"r²SCAN": "0.009 0.058 0.000", "LAK": "0.009 0.063 0.000", "HSE06": "0.009 0.056 0.000"}, "isotropic_coupling_MHz": {"r²SCAN": -84, "LAK": -86, "HSE06": -82}, "principal_values_MHz": {"r²SCAN": [-72, -73, -108], "LAK": [-73, -74, -110], "HSE06": [-70, -71, -106]}}, {"nucleus": "⁶⁹Ga of atom 3", "neighbours": "O at 1.87, 1.89, 1.92, 1.94 and 2.06 Å; nearest metal Ga at 2.89 Å", "from_the_defect_Å": 4.52, "in_the_perfect_film": "O at 1.87, 1.88, 1.92, 1.95 and 2.09 Å; nearest metal Ga at 2.91 Å", "moved_from_there_Å": 0.07, "spin_in_s,_p_and_d": {"r²SCAN": "0.002 0.000 0.001", "LAK": "0.002 0.000 0.001", "HSE06": "0.002 0.000 0.001"}, "isotropic_coupling_MHz": {"r²SCAN": 37.2, "LAK": 32.4, "HSE06": 30.4}, "principal_values_MHz": {"r²SCAN": [36.1, 36.6, 38.9], "LAK": [31.1, 31.5, 34.4], "HSE06": [29.3, 29.9, 32.0]}}, {"nucleus": "⁶⁹Ga of atom 19", "neighbours": "O at 1.81, 1.84, 1.85 and 1.87 Å; nearest metal Ga at 2.76 Å", "from_the_defect_Å": 4.87, "in_the_perfect_film": "O at 1.81, 1.85, 1.86 and 1.90 Å; nearest metal Ga at 2.77 Å", "moved_from_there_Å": 0.03, "spin_in_s,_p_and_d": {"r²SCAN": "0.001 0.001 0.001", "LAK": "0.001 0.001 0.001", "HSE06": "0.001 0.001 0.001"}, "isotropic_coupling_MHz": {"r²SCAN": 21.6, "LAK": 17.3, "HSE06": 21.3}, "principal_values_MHz": {"r²SCAN": [20.1, 20.9, 23.8], "LAK": [15.9, 16.6, 19.6], "HSE06": [19.8, 20.5, 23.6]}}, {"nucleus": "⁶⁹Ga of atom 51", "neighbours": "O at 1.80, 1.83, 1.85 and 1.90 Å; nearest metal Ga at 2.78 Å", "from_the_defect_Å": 4.29, "in_the_perfect_film": "O at 1.80, 1.83, 1.85 and 1.90 Å; nearest metal Ga at 2.79 Å", "moved_from_there_Å": 0.06, "spin_in_s,_p_and_d": {"r²SCAN": "0.001 0.001 0.000", "LAK": "0.001 0.001 0.000", "HSE06": "0.001 0.001 0.000"}, "isotropic_coupling_MHz": {"r²SCAN": 29.4, "LAK": 22.8, "HSE06": 25.5}, "principal_values_MHz": {"r²SCAN": [27.7, 28.5, 32.0], "LAK": [21.2, 21.9, 25.4], "HSE06": [23.9, 24.6, 28.1]}}], "ESR_pattern's_standard_deviation_mT": {"whole": {"r²SCAN": 189.8, "LAK": 194.9, "HSE06": 194.5}, "without_the_nucleus_that_adds_most": {"r²SCAN": 2.2, "LAK": 1.9, "HSE06": 1.9}}, "run_times": ["r²SCAN single point with spin, and hyperfine couplings, in VASP (179 atoms): 1,662 s on 16 vCPUs (Intel Xeon).", "LAK single point with spin, and hyperfine couplings, in VASP (179 atoms): 1,496 s on 16 vCPUs (Intel Xeon).", "HSE06 single point with spin, and hyperfine couplings, in VASP (179 atoms): 3,146 s on 32 vCPUs (Intel Xeon)."]}